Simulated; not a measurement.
{"formula": "WMoS4", "space_group": "P-3m1", "property": "lattice thermal conductivity", "of": {"temperature_K": 300}, "method": {"name": "the phonons' Boltzmann equation with three-phonon, four-phonon and isotope scattering, and wave-like tunnelling between branches, on forces from r²SCAN+rVV10", "program": "The DFT code, phono3py 4.13 and FourPhonon 1.3, with our own scripts for the force constants", "known_error": "In our test of r²SCAN+rVV10 near 300 K on 14 crystals of layers or chains, and none of molecules, it was typically a factor of 1.4 from the measured value, and mostly too high."}, "notes": ["W and Mo are ordered here on sites with like surroundings, over which a real sample may mix them at random. The conductivity is the ordered model's. Scattering by disorder is left out, so the disordered alloy's may be several times lower, above all where it mixes unlike masses.", "The conductivity is a mean over directions, for the perfect lattice as it is at 0 K, whether or not that survives to this temperature.", "The force constants were fitted to the forces in 90 randomly displaced supercells, with Born charges found by perturbation theory with r²SCAN.", "Across weak bonds the value is the least sure: in three layered crystals, other random supercells moved it by 11 to 24%, and the ratio of the best direction to the worst by up to 37%.", "The strongest bonds set the cubic forces' share, which says little of a loosely held atom.", "The carriers' medians are weighted by the heat that each mode carries, and that of the free path needn't be the product of the other two. These medians follow whichever modes still carry the heat, so more scattering can raise them.", "The carriers' speed along a direction is only its part that way, and the figures that name no direction are of the mean.", "Branches are counted from the lowest at each wavevector.", "The phonons' mesh has 675 wavevectors, and a listed mode's share of the heat is that of all its equivalent wavevectors together. The modes nearest Γ also stand for the longer waves that the mesh misses, so their shares, and those of the lowest frequencies, depend on the mesh.", "The grains' walls are taken to scatter every phonon. The values by axis within one grain have the bulk crystal's tunnelling.", "An element's sites are numbered in the order in which the structure lists them.", "Wavevectors q are in the reciprocal axes of the conventional cell.", "The values leave out spin–orbit coupling."], "caution": "Some of these results are doubtful; see the notes after them.", "structure": {"cell": {"a": 3.172, "c": 24.925}, "sites": [["W", "2d", "1/3", "2/3", 0.1253], ["Mo", "2d", "1/3", "2/3", 0.6247], ["S", "2d", "1/3", "2/3", 0.3128], ["S", "2d", "1/3", "2/3", 0.4377], ["S", "2d", "1/3", "2/3", 0.8121], ["S", "2d", "1/3", "2/3", 0.9374]], "relaxed_in": "r²SCAN+rVV10", "starting_structure": "a calculated one from the Alexandria database"}, "values": {"conductivity_W_per_m_K": 100, "conductivity_by_axis_W_per_m_K": {"a": 150, "b": 150, "c": 1.3}, "isotopically_pure_conductivity_W_per_m_K": 130, "conductivity_in_100_nm_grains_W_per_m_K": 29, "conductivity_by_axis_within_one_100_nm_grain_W_per_m_K": {"a": 44, "b": 44, "c": 0.42}, "frequency_below_which_heat_is_carried_in_100_nm_grains_cm-1": {"50%": 117, "90%": 173}, "percent_of_heat_by_the_lowest_three_branches_in_100_nm_grains": 27, "lattice_thermal_diffusivity_mm2_per_s": 53, "isochoric_heat_capacity_MJ_per_m3_K": 1.92, "heat_carriers": {"median_free_path_nm": 300, "median_speed_km_per_s": 3.2, "median_lifetime_ps": 62, "percent_of_heat_capacity_that_carries_half_the_heat": 5.6}, "heat_carriers_along_the_best_direction": {"median_speed_km_per_s": 2.7, "median_lifetime_ps": 62, "percent_of_heat_capacity_that_carries_half_the_heat": 3.5}, "heat_carriers_along_the_worst_direction": {"median_speed_km_per_s": 1.5, "median_lifetime_ps": 140, "percent_of_heat_capacity_that_carries_half_the_heat": 0.04}, "frequency_below_which_heat_is_carried_cm-1": {"50%": 108, "90%": 151}, "percent_of_heat_by_frequency_cm-1": {"0 to 60": 15, "60 to 80": 14, "80 to 100": 18, "100 to 120": 20, "120 to 140": 18, "140 to 160": 8, "160 to 180": 4, "over 180": 3}, "percent_of_heat_by_branch": {"1": 10, "2": 9, "3": 7, "4": 7, "5": 9, "6": 9, "7 to 36": 49}, "modes_that_carry_the_most_heat": [{"branch": 9, "at": "q = (1/15, 1/15, 1/3)", "equivalent_wavevectors": 12, "frequency_cm-1": 79, "speed_km_per_s": 4.9, "lifetime_ps": 83, "percent_of_heat": 1.5}, {"branch": 10, "at": "q = (1/15, 1/15, 1/3)", "equivalent_wavevectors": 12, "frequency_cm-1": 80, "speed_km_per_s": 4.7, "lifetime_ps": 82, "percent_of_heat": 1.2}, {"branch": 8, "at": "q = (1/15, 0, 0)", "equivalent_wavevectors": 6, "frequency_cm-1": 48, "speed_km_per_s": 4.5, "lifetime_ps": 82, "percent_of_heat": 0.9}, {"branch": 9, "at": "q = (2/15, 1/15, 1/3)", "equivalent_wavevectors": 12, "frequency_cm-1": 112, "speed_km_per_s": 3.9, "lifetime_ps": 83, "percent_of_heat": 0.8}, {"branch": 9, "at": "q = (1/15, 1/15, 0)", "equivalent_wavevectors": 6, "frequency_cm-1": 79, "speed_km_per_s": 4.9, "lifetime_ps": 80, "percent_of_heat": 0.8}, {"branch": 9, "at": "q = (2/15, 1/15, 0)", "equivalent_wavevectors": 12, "frequency_cm-1": 112, "speed_km_per_s": 3.9, "lifetime_ps": 81, "percent_of_heat": 0.8}, {"branch": 9, "at": "q = (1/15, 2/15, 1/3)", "equivalent_wavevectors": 12, "frequency_cm-1": 112, "speed_km_per_s": 3.9, "lifetime_ps": 81, "percent_of_heat": 0.8}, {"branch": 10, "at": "q = (2/15, 1/15, 1/3)", "equivalent_wavevectors": 12, "frequency_cm-1": 112, "speed_km_per_s": 3.9, "lifetime_ps": 82, "percent_of_heat": 0.8}], "heat_capacity_weighted_anharmonic_linewidth_percent_of_frequency": 0.16, "cubic_forces_at_classical_thermal_displacements_percent_of_harmonic": 12, "four_phonon_percent_of_heat_carrying_phonons_scattering": 4, "tunnelling_percent_of_conductivity": 0}, "ground_state": {"method": "r²SCAN+rVV10", "program": "dft", "energy_above_hull_meV_per_atom": 0, "magnetic_order": "none"}, "notes_on_the_results": {"notes": ["The conductivity would be 7% higher without four-phonon scattering, and 33% lower in the relaxation-time approximation.", "Our own correction for the longest sound waves, which phono3py's mesh samples poorly, gives 3% of the conductivity.", "By the fitted force constants, the lowest optical mode at Γ is 19 cm⁻¹, moving the atoms mostly perpendicular to c, with 58% of its kinetic energy on W, 29% on S (10% on S3) and 14% on Mo; and the lowest mode of the waves that double the cell, at A, is 10 cm⁻¹, moving the atoms mostly perpendicular to c, with 68% of its kinetic energy on W and 27% on S (12% on S4 and 12% on S3). Under 40 cm⁻¹ the fit can be off by tens of cm⁻¹, and can hide a weak instability.", "In its harmonic spectrum, by frozen waves, a mode at Γ or on the zone's boundary is too soft, beside the calculation's noise, to be sure of its frequency or that it's real.", "The remaining notes are on the crystal's structure and ground state.", "The crystal's relaxation moved far from the starting structure.", "At its size, the gap in r²SCAN+rVV10 is typically 20 to 40% too narrow, by our tests, and can be under half the real one."]}, "run_times": {"this_property": ["Drawing of randomly displaced supercells: 1 s on 4 vCPUs (AMD EPYC).", "r²SCAN+rVV10 single point, 94 runs: from 8 s (36 atoms, 12 k-points) to 26 s (60 atoms, 12 k-points) on 16 vCPUs, summing to 22 min.", "r²SCAN DFPT permittivity and Born charges with their ground state (12 atoms, 144 k-points, further k-points of its own for the field's response): 18 s on 16 vCPUs (AMD EPYC).", "phono3py and FourPhonon, phonon Boltzmann transport with three-phonon scattering and randomly sampled four-phonon processes, after a fit of force constants to given forces (12 atoms, 675 three-phonon q-points): 7.9 min on 16 vCPUs (AMD EPYC).", "Together these used 8.0 vCPU-hours."]}}